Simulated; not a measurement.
{"formula": "Sr2PtZn2", "space_group": "C2/m", "property": "optical response and colour of a metal", "method": {"name": "r²SCAN", "program": "dft", "known_error": "In our tests on 21 metals, its reflectance near 633 nm missed the measured one by 4 percentage points in the median, but by 19 to 28 in copper, TiN and AuAl₂, and in an earlier test by 38 in VN."}, "notes": ["The spectrum is that of independent particles, without local fields or spin–orbit coupling. The free electrons' damping isn't calculated, but taken as 0.1 eV. The transitions between bands are smeared by 0.1 eV, and their lifetimes, which would smooth peaks and dips, are left out.", "A reflectance is a flat surface's at normal incidence, and the colour is that of its mirror reflection in daylight. They and ε are means over polarisations. The film is free-standing and has that mean ε, and the sunlight is AM1.5G. The sphere is far smaller than the wavelength, and a value for a range is a mean over photon energy.", "The lowest plasmon is taken as the first energy at which ε₁ rises through zero with an ε₂ under 2, or under 5 if that zero is sharp. The strongest peak of energy loss can lie far higher. Over 8 eV ε₁ often grazes zero, so the plasmon can be many eV wide, and another zero could have counted. Its energy hasn't been tested against measurement."], "values": {"unscreened_plasma_energy_of_free_electrons_eV": 3.34, "least_unscreened_plasma_energy_over_polarisations_eV": 2.8, "polarisation_of_plasmon_and_onset": "in the direction in which the crystal conducts best", "lowest_plasmon_eV": 9.93, "interband_onset_eV": null, "reflectance_percent": {"450 nm": 47, "550 nm": 55, "633 nm": 58, "650 nm": 59}, "permittivity_at_633_nm": {"ε1": -6.4, "ε2": 10}, "interband_ε2": {"0.5 eV": 85, "0.75 eV": 44, "1 eV": 31, "1.25 eV": 18, "1.5 eV": 13, "2 eV": 10, "3 eV": 6.3, "5 eV": 3.1}, "plasmonic_quality_−ε1/ε2_at_633_nm": 0.62, "colour_CIELAB": {"L*": 78, "a*": 2, "b*": 7, "C*": 7}, "sunlight_absorbed_by_an_opaque_piece_percent": 38, "daylight_through_a_10_nm_film_percent": 43, "width_of_hyperbolic_range_eV": 0.0, "absorption_of_a_small_sphere_in_water_um2_per_um3": {"400 to 700 nm": 31, "700 to 1350 nm": 7.4}, "mean_interband_ε2_from_800_to_2500_nm": 34}, "structure": {"cell": {"a": 11.516, "b": 4.327, "c": 11.815, "beta": 115.89}, "sites": [["Sr", "4i", 0.0941, 0, 0.3846], ["Sr", "4i", 0.2976, 0, 0.8626], ["Pt", "4i", 0.4287, 0, 0.1854], ["Zn", "4i", 0.0398, 0, 0.9126], ["Zn", "4i", 0.3893, 0, 0.3815]], "relaxed_in": "r²SCAN", "starting_structure": "a calculated one from the Alexandria database"}, "ground_state": {"method": "r²SCAN", "program": "dft", "energy_above_hull_meV_per_atom": 20, "magnetic_order": "none"}, "notes_on_the_results": {"notes": ["The free electrons' plasma energy is 3.34 eV (3.8 nearly perpendicular to the ab plane, 3.3 along b and 2.8 at 6° from a). The plasmon is given for light polarised in the direction in which the crystal conducts best. That polarisation's ε₁ first rises through zero at 6.95 eV, but with an ε₂ of 2.0 that is too damped to count as a plasmon. With such a loss a zero counts only if its width is under a fifth of its energy, and this one's width is 4.40 eV. The lowest zero that is sharp, or has little loss, is the plasmon at 9.93 eV.", "For light polarised in the direction in which the crystal conducts best, the ε₂ of the transitions between bands is already over 1 at 0.3 eV, the lowest energy that is looked at, so no onset is given. A clear window, in which it stays under 1 just above the plasmon, is looked for only where the plasmon lies under 5 eV.", "At 633 nm, by axis, ε is −8.9 + 12i at 17° from c, −7.4 + 12i along b and −2.9 + 7.0i at 43° from a. Depending on the polarisation, the reflectance runs from 48 to 64%, a contrast of 17 points by the unrounded values.", "Between 0.5 and 5 eV, a small sphere of it in water absorbs with its most prominent peak at 4.96 eV, where its cross-section for each volume is 122 μm² per μm³ and ε is −2.1 + 2.8i for the polarisation that absorbs most. The sphere's plasmon needs ε₁ near −3.5 and a small ε₂.", "From 2.45 eV to 3.75 eV, ε₁ is negative for one polarisation and positive for another, and that is the widest of several such stretches. But to count as hyperbolic it has to be larger in size than ε₂ in both, and no such range is 0.05 eV wide. Within that stretch it comes nearest at 2.80 eV, where ε is −4.4 + 5.7i at 12° from c and 1.2 + 6.1i at 38° from a.", "The remaining notes are on the crystal's structure and ground state.", "Another structure of this formula, one from Alexandria in space group C2/m too but with its atoms arranged differently, lies 9 meV per atom below the crystal."]}, "run_times": {"this_property": ["r²SCAN single point with independent-particle optics (10 atoms, 240 k-points, 120-point k-mesh for the optics, 167 bands, k·p interpolation between the k-points): 51 s on 16 vCPUs (AMD EPYC)."]}}